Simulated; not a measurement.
{"formula": "BaFeSi4O10", "space_group": "P4/nmm", "property": "orbital make-up of the electronic states", "method": {"name": "r²SCAN+U (U = 2.5 eV on Fe), with Löwdin's projections of the states", "program": "our DFT code", "known_error": "In our tests on eleven compounds of Cr to Ni, VASP's U, which acts on other orbitals than our DFT code's, gave the d states 1 to 9 points more of the valence edge, in one made the lowest empty state another band's, and moved the d states' centre up by up to 0.4 eV and the anion's p down by up to 0.6 in the five where those were compared, while another choice of orbitals often changes a share by 10 to 60% of itself."}, "notes": ["Our DFT code projects the states on free atoms' orbitals, made orthogonal by Löwdin's method, and our own script averages over energy, so counts and shares are approximate.", "A shell's centre is the mean energy of the middle 80% of its filled states, over all its element's atoms, and its marks are the means around their 10% and 90% points. Its count includes its share of the bonds, so a formally empty shell has one too.", "What a shell has below the lowest energy that is counted, as in the 2s bands of N, O and F, is left out, so its count can be short.", "Energies are from the valence-band top, and states are counted down to −12 eV, or −17 for Ba 5p. A shell may have gaps between its marks, so its centre is a mean and needn't be a level. Weight in a distant band can pull a mark far out, and the centre too.", "The U lowers the filled states of the shell that it acts on and raises the empty ones, so these figures depend on its size.", "The shares of the highest filled and the lowest empty state are means over any states that are degenerate with them. Those within 0.3 eV can differ, since a flatter band nearby can outweigh that state.", "The empty d shell of Ba is projected on for the shares, and not for the counts.", "The d shell of Ba is wide enough to take in part of the neighbours' states, so its weight in the filled states can be too high.", "These states are calculated without spin–orbit coupling, which would split Ba 5p.", "The remaining notes are on the crystal's structure and ground state.", "In our tests on oxides, the gap in r²SCAN with a U missed measured ones by 0.5 eV on average, and was about as often too wide as too narrow.", "r²SCAN+U can choose the wrong magnetic order, or give one to a crystal that really has none."], "caution": "Some of these results are doubtful; see the notes after them.", "values": {"filled_shells": {"Ba 5p": {"electrons_per_atom": 6.0, "centre_eV": -12.07, "lower_mark_eV": -12.2, "upper_mark_eV": -11.6}, "Fe 3d": {"electrons_per_atom": 6.1, "centre_eV": -3.21, "lower_mark_eV": -5.8, "upper_mark_eV": -0.1}, "Si 3p": {"electrons_per_atom": 0.9, "centre_eV": -6.49, "lower_mark_eV": -9.2, "upper_mark_eV": -3.3}, "O 2p": {"electrons_per_atom": 5.2, "centre_eV": -4.5, "lower_mark_eV": -8.6, "upper_mark_eV": -2.2}}, "shares_within_0.3_eV_of_the_valence_band_top_percent": {"Fe 3d": 69, "O 2p": 19, "Si 3p": 1, "the rest": 10}, "shares_within_0.3_eV_of_the_conduction_band_bottom_percent": {"Si 3p": 5, "O 2p": 3, "Fe 3d": 2, "Ba 5d": 1, "the rest": 89}, "shares_of_the_highest_filled_state_percent": {"Fe 3d": 84, "O 2p": 4, "the rest": 12}, "shares_of_the_lowest_empty_state_percent": {"Si 3p": 3, "Fe 3d": 2, "O 2p": 2, "Ba 5d": 1, "the rest": 92}, "other_spins_edge_below_the_valence_band_top_eV": 0.22, "other_spins_edge_above_the_conduction_band_bottom_eV": 0.25, "top_and_bottom_have_opposite_spins": true}, "structure": {"origin_choice": 2, "cell": {"a": 7.619, "c": 7.926}, "sites": [["Ba", "2a", 0.75, 0.25, 0], ["Fe", "2c", 0.25, 0.25, 0.1771], ["Si", "8j", 0.0422, 0.0422, 0.695], ["O", "4e", 0, 0, 0.5], ["O", "8i", 0.25, 0.0032, 0.7286], ["O", "8j", 0.0659, 0.0659, 0.1702]], "relaxed_in": "r²SCAN+U (U = 2.5 eV on Fe)", "starting_structure": "a calculated one from the Open Quantum Materials Database"}, "ground_state": {"method": "r²SCAN+U", "program": "our DFT code", "energy_above_hull_meV_per_atom": 10, "magnetic_order": "ferromagnetic", "kind_of_order_is_decided_in_this_method": false}, "notes_on_the_results": {"notes": ["The highest energy at which Ba 5p holds most of the states is −11.94 eV, and the next band begins 0.75 eV above that.", "The rest of the states lies in shells that aren't named, such as most elements' outer s, or in no orbital, as between the atoms. At the conduction-band bottom it is so large that the named shells are a poor description. Most metals' empty p shells aren't projected on, so their neighbours' counts and shares take in part of that weight.", "The remaining notes are on the crystal's structure and ground state.", "The crystal lies 10 meV per atom above another structure of this formula, a measured one (COD 9000418) in space group P4/ncc.", "The magnetic order is undecided, since the lowest states are too close to rank with confidence.", "The gap depends on the order: in r²SCAN+U and on the same k-points, another state, with opposed spins and no net moment, has a gap that is 0.16 eV wider.", "The electrons with a U may settle in several states, and this is the lowest that a search found in this cell."]}, "run_times": {"this_property": ["Our DFT code, r²SCAN+U single point with density of states, 2 runs (32 atoms, 4×4×4 k-mesh, 448-point k-mesh for the density of states, spin-polarised): 62 to 83 s each on 16 vCPUs (AMD EPYC).", "Of these, the runs added for the analysis of the shells (methods run: r²SCAN+U) used 22 vCPU-minutes.", "Of these, the runs added for the analysis of the band edges (methods run: r²SCAN+U) used 17 vCPU-minutes.", "A calculation may also rest on runs that weren't added for it."]}}